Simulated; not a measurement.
{"formula": "MoP2", "space_group": "C2/m", "property": "plasma frequency and Fermi velocity", "method": {"name": "r²SCAN", "program": "The DFT code and BoltzTraP2 26.3.1", "known_error": "In our tests on 28 metals, its plasma frequencies missed the measured ones by 13% in the median and were mostly too high, most of all in the magnets Fe and FeSn, at 1.7 and 2.6 times the measured."}, "notes": ["BoltzTraP2 interpolated the bands from 663 irreducible k-points. The sums over the Fermi surface are at 300 K, without spin–orbit coupling. The plasma frequency is Drude's, unscreened. All electrons are taken to have one mean free path λ, which isn't calculated. Correlations that make electrons heavier are left out."], "caution": "The crystal's structure or ground state is in some doubt; see the notes after the results.", "structure": {"cell": {"a": 8.479, "b": 3.17, "c": 7.489, "beta": 119.23}, "sites": [["Mo", "4i", 0.1582, 0, 0.2065], ["P", "4i", 0.1391, 0, 0.5254], ["P", "4i", 0.3982, 0, 0.096]], "relaxed_in": "r²SCAN", "starting_structure": "a calculated one from the Alexandria database"}, "values": {"plasma_frequency_eV": 2.65, "rms_fermi_velocity_1e5_m_per_s": 4.24, "resistivity_times_mean_free_path_1e-16_ohm_m2": 31.6, "lowest_plasma_frequency_eV": 1.85, "highest_plasma_frequency_eV": 3.71, "resistivity_times_mean_free_path_along_best_axis_1e-16_ohm_m2": 17.5, "resistivity_times_mean_free_path_along_worst_axis_1e-16_ohm_m2": 55.6}, "ground_state": {"method": "r²SCAN", "program": "dft", "energy_above_hull_meV_per_atom": 35, "magnetic_order": "none"}, "notes_on_the_results": {"notes": ["The plasma frequency is 3.71 eV at 14° from the normal to the ab plane, 1.95 at 14° from a and 1.85 along b, with a root mean square of 2.65. On their own k-mesh, these sums have 0.22 states per eV and atom at the Fermi level.", "The resistivity times λ is 17.5 × 10⁻¹⁶ Ω m² at 11° from c, 50.8 along b and 55.6 at 11° from the normal to the bc plane, with a harmonic mean of 31.6.", "The remaining notes are on the crystal's structure and ground state.", "The crystal lies 35 meV per atom above another structure of this formula, one from the Materials Project in space group Cmc2_1."]}, "run_times": {"this_property": ["r²SCAN single point with band energies (6 atoms, 480 k-points, bands at 248 k-points): 10 s on 4 vCPUs (AMD EPYC).", "r²SCAN single point with band energies, 2 runs (6 atoms, 480 k-points): 7 s (bands at 663 k-points) and 7 s (bands at 320 k-points) on 16 vCPUs (AMD EPYC).", "BoltzTraP2, band interpolation and Boltzmann transport, 2 runs (6 atoms, 2 bands): 3 s (248 irreducible k-points) and 4 s (663 irreducible k-points) on 4 vCPUs (Intel Xeon).", "Together these used 4.9 vCPU-minutes."]}}